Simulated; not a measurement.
{"formula": "CaAsP", "space_group": "Pm", "property": "band gap", "method": {"name": "HSE06, without phonons or spin–orbit coupling, but for the values that name the coupling", "program": "dft", "known_error": "In our tests on 27 semiconductors to which it gave under 1 eV, HSE06 missed the measured gap by 0.2 eV on average."}, "notes": ["The change that spin–orbit coupling makes to the gap is from HSE06 made self-consistent with it.", "Coordinates of k are in the reciprocal axes of the conventional cell."], "caution": "Some of these results are doubtful; see the notes after them.", "structure": {"cell": {"a": 4.366, "b": 3.615, "c": 8.352, "beta": 97.71}, "sites": [["Ca", "1a", 0, 0, 0], ["Ca", "1b", 0.2313, 0.5, 0.4538], ["As", "1a", 0.4496, 0, 0.7461], ["As", "1b", 0.5493, 0.5, 0.137], ["P", "1a", 0.6885, 0, 0.3229], ["P", "1b", 0.7885, 0.5, 0.7093]], "relaxed_in": "r²SCAN", "starting_structure": "a calculated one from the Alexandria database"}, "values": {"band_gap_eV": 0.07, "gap_type": "indirect", "valence_top_at": "zone-boundary point k = (0.5, 0, 0)", "conduction_bottom_at": "Γ", "least_direct_gap_eV": 0.19, "least_direct_gap_at": "zone-boundary point k = (0.5, 0, 0)", "band_gap_with_spin_orbit_eV": 0.08, "least_direct_gap_with_spin_orbit_eV": 0.2}, "ground_state": {"method": "r²SCAN", "program": "dft", "energy_above_hull_meV_per_atom": 84, "band_gap_eV": 0.0, "magnetic_order": "none"}, "notes_on_the_results": {"notes": ["In so narrow a gap the coupling may have inverted the bands, which this calculation doesn't check.", "The remaining notes are on the crystal's structure and ground state.", "The ground state's bands, in r²SCAN, touch or overlap only slightly, and that functional can close a real gap."]}, "run_times": {"this_property": ["HSE06 single point with band energies, 6 runs (6 atoms): from 22 s (108 k-points, bands at 5 k-points) to 39 s (128 k-points, bands at 5 k-points) on 16 vCPUs (Intel Xeon), summing to 2.9 min.", "r²SCAN+SOC single point with band energies (6 atoms, 105 k-points, with a search for the band edges over many further k-points): 21 s on 16 vCPUs (Intel Xeon).", "HSE06+SOC single point with band energies, 3 runs (6 atoms, 108 k-points): from 3.5 min to 6.2 min (both of those: bands at 5 k-points) on 16 vCPUs (Intel Xeon), summing to 14 min.", "Together these used 4.7 vCPU-hours."]}}